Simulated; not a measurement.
{"formula": "C10H16N4O2", "space_group": "P-1", "property": "orbital make-up of the electronic states", "method": {"name": "r²SCAN+rVV10, with Löwdin's projections of the states", "program": "our DFT code", "known_error": "In our tests on 61 crystals, our DFT code and VASP agreed within 0.05 eV on a centre and 1 point on a share nine times in ten, but another choice of orbitals often changes a share by 10 to 60% of itself, and typically moves a centre by 0.1 eV, or by 0.3 for an early metal's d and 0.7 for a metal's p."}, "notes": ["Our DFT code projects the states on free atoms' orbitals, made orthogonal by Löwdin's method, and our own script averages over energy, so counts and shares are approximate.", "A shell's centre is the mean energy of the middle 80% of its filled states, over all its element's atoms, and its marks are the means around their 10% and 90% points. Its count includes its share of the bonds, so a formally empty shell has one too.", "What a shell has below the lowest energy that is counted, as in the 2s bands of N, O and F, is left out, so its count can be short.", "Energies are from the valence-band top, and states are counted down to −12 eV. A shell may have gaps between its marks, so its centre is a mean and needn't be a level. Weight in a distant band can pull a mark far out, and the centre too.", "The shares of the highest filled and the lowest empty state are means over any states that are degenerate with them. Those within 0.3 eV can differ, since a flatter band nearby can outweigh that state.", "The rest of the states lies in shells that aren't named, such as most elements' outer s, or in no orbital, as between the atoms.", "The remaining notes are on the crystal's structure and ground state.", "In a crystal of molecules, the gap in r²SCAN+rVV10 was typically 35 to 45% narrower than by G₀W₀ in our tests."], "structure": {"cell": {"a": 7.247, "b": 8.578, "c": 8.578, "alpha": 93.16, "beta": 101.66, "gamma": 101.08}, "sites": [["C", "2i", 0.061, 0.3716, 0.1837], ["C", "2i", 0.0797, 0.1614, 0.696], ["C", "2i", 0.1718, 0.8209, 0.0005], ["C", "2i", 0.1629, 0.2128, 0.5533], ["C", "2i", 0.2479, 0.0746, 0.9437], ["C", "2i", 0.2659, 0.3877, 0.5854], ["C", "2i", 0.34, 0.3509, 0.8805], ["C", "2i", 0.3821, 0.9983, 0.1792], ["C", "2i", 0.4035, 0.8134, 0.6209], ["C", "2i", 0.4215, 0.4101, 0.7386], ["H", "2i", 0.013, 0.6394, 0.7175], ["H", "2i", 0.0269, 0.7677, 0.2869], ["H", "2i", 0.008, 0.0365, 0.6796], ["H", "2i", 0.0453, 0.193, 0.4476], ["H", "2i", 0.1305, 0.4952, 0.1803], ["H", "2i", 0.1654, 0.2944, 0.1958], ["H", "2i", 0.1605, 0.4615, 0.598], ["H", "2i", 0.2459, 0.428, 0.9129], ["H", "2i", 0.2641, 0.1381, 0.5324], ["H", "2i", 0.3288, 0.4279, 0.485], ["H", "2i", 0.3075, 0.7712, 0.6994], ["H", "2i", 0.3237, 0.8189, 0.5001], ["H", "2i", 0.4555, 0.3523, 0.9836], ["H", "2i", 0.4921, 0.5357, 0.7695], ["H", "2i", 0.4685, 0.6567, 0.278], ["H", "2i", 0.4951, 0.2652, 0.3814], ["O", "2i", 0.0754, 0.6696, 0.966], ["O", "2i", 0.4952, 0.0263, 0.3256], ["N", "2i", 0.1428, 0.9253, 0.8952], ["N", "2i", 0.2286, 0.1878, 0.8427], ["N", "2i", 0.2892, 0.8467, 0.1444], ["N", "2i", 0.3712, 0.1168, 0.0877]], "relaxed_in": "r²SCAN+rVV10", "starting_structure": "a measured one from the Crystallography Open Database"}, "values": {"filled_shells": {"C 2p": {"electrons_per_atom": 2.7, "centre_eV": -5.3, "lower_mark_eV": -9.0, "upper_mark_eV": -2.6}, "H 1s": {"electrons_per_atom": 0.7, "centre_eV": -5.13, "lower_mark_eV": -9.7, "upper_mark_eV": -2.4}, "O 2p": {"electrons_per_atom": 4.1, "centre_eV": -4.58, "lower_mark_eV": -8.1, "upper_mark_eV": -1.4}, "N 2p": {"electrons_per_atom": 3.6, "centre_eV": -3.76, "lower_mark_eV": -9.4, "upper_mark_eV": -0.6}}, "shares_within_0.3_eV_of_the_valence_band_top_percent": {"N 2p": 79, "C 2p": 10, "H 1s": 8, "O 2p": 1, "the rest": 2}, "shares_within_0.3_eV_of_the_conduction_band_bottom_percent": {"C 2p": 54, "N 2p": 30, "O 2p": 7, "H 1s": 4, "the rest": 6}, "shares_of_the_highest_filled_state_percent": {"N 2p": 78, "C 2p": 11, "H 1s": 9, "the rest": 2}, "shares_of_the_lowest_empty_state_percent": {"C 2p": 51, "N 2p": 34, "O 2p": 5, "H 1s": 4, "the rest": 6}}, "ground_state": {"method": "r²SCAN+rVV10", "program": "our DFT code", "energy_above_hull_meV_per_atom": 167, "magnetic_order": "none"}, "notes_on_the_results": {"notes": ["The remaining notes are on the crystal's structure and ground state.", "Its volume ends 6% smaller than in the measured structure from which it began. The calculation leaves out thermal and zero-point expansion.", "Another structure of this formula, a measured one (COD 2234419) in space group P-1 too, made of separate C₅H₈ON₂ molecules, lies 13 meV per atom below the crystal."]}, "run_times": {"this_property": ["Our DFT code, r²SCAN+rVV10 single point with density of states (64 atoms, 36 k-points, 392-point k-mesh for the density of states): 3.2 min on 16 vCPUs (Intel Xeon)."]}}